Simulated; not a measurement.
{"formula": "Ba2AlNbO6", "space_group": "Fm-3m", "property": "point defect", "of": {"defect": "K on Ba's site"}, "method": {"name": "r²SCAN supercell at one k-point, searched from several starting structures in PBEsol, corrected for its size, and set against HSE06's band edges", "program": "VASP 6.6.1, with our DFT code for the band edges and the permittivity, and pydefect 0.10.1 for the correction", "known_error": "Twenty-four acceptors' levels were 0.26 eV from measured ones on average, and mostly too deep, and localised holes were up to 0.8 eV too deep; formation energies were 0.5 eV off for Schottky and Frenkel pairs, nearly all in halides, and a like calculation of neutral oxygen vacancies was 0.8 eV off."}, "notes": ["Charges from +1 to −1 were calculated, in a supercell of 60 atoms whose images lie 9.8 Å apart. There, at one mean-value k-point, away from Γ, VASP relaxed nine defect structures with PBEsol, and then, with r²SCAN, the best at each charge that the defect held. A relaxation stops, often at its first step in the second functional, once it is predicted to gain under 4 meV more in the first or 8 meV in the second, and that gain is counted. One that runs out of steps may have up to 50 meV left. The size correction (after Kumagai and Oba) uses a static permittivity of 28.", "The remaining notes are on the crystal's structure and ground state.", "In a wide-gap oxide of Ti, V, Nb, Ta, Mo or W, the gap in r²SCAN is typically 0 to 15% below the measured edge of absorption, by our tests."], "caution": "Some of these results are doubtful; see the notes after them.", "values": {"host_band_gap_eV": 4.49, "stable_charges": [1, 0, -1], "transition_levels": [{"charges": "+1/0", "above_valence_band_eV": null, "below_conduction_band_eV": null}, {"charges": "0/-1", "above_valence_band_eV": 0.47, "below_conduction_band_eV": 4.02, "kind": "hole localised at the defect"}], "formation_energy_with_fermi_level_at_valence_band_top_eV": {"+1": 1.98, "0": 2.04, "-1": 2.51}, "formation_energy_with_fermi_level_in_mid_gap_eV": 0.26, "growth_for_these_energies": {"favours_the_defect": "most", "chemical_potentials_from_elements_at_0_K_eV": {"K": -1.97, "Ba": -4.75}, "in_equilibrium_with": ["the phases into which the crystal would decompose, in its place", "O₂ gas at 1000 K and 1 bar", "solid BaAl₂O₄ from the Materials Project", "solid Ba₅Nb₄O₁₅ from the Materials Project", "solid Ba₄AlNbO₈ (structure by analogy)", "solid KAlO₂ from the Materials Project"]}, "unpaired_electrons": {"+1": 0, "0": 1, "-1": 0}, "capture_of_a_carrier": {"charge_before": 0, "captures": "electron", "zero_phonon_line_eV": 4.02, "relaxation_energy_eV": 0.9, "mean_phonon_energy_meV": 57, "huang_rhys_factor": 15.6, "classical_barrier_to_nonradiative_capture_eV": 2.7, "emission_peak_if_radiative_eV": 3.12, "emission_width_at_300_K_eV": 0.6}}, "structure": {"cell": {"a": 7.976}, "sites": [["Ba", "8c", 0.25, 0.25, 0.25], ["Al", "4a", 0, 0, 0], ["Nb", "4b", 0.5, 0.5, 0.5], ["O", "24e", 0.2476, 0, 0]], "relaxed_in": "r²SCAN", "starting_structure": "a calculated one from the Alexandria database"}, "ground_state": {"method": "r²SCAN", "program": "our DFT code", "energy_above_hull_meV_per_atom": 10, "magnetic_order": "none"}, "notes_on_the_results": {"notes": ["Aligned by the mean electrostatic potential, HSE06's valence-band top lies 0.78 eV below r²SCAN's, and its conduction-band bottom 0.31 eV above r²SCAN's, whose gap is 3.40 eV with the supercell's settings. Unless it is said below, a deep level stays put while those edges move, so its depth changes by that edge's shift.", "The level (+1/0) isn't settled, since if the localised hole comes out too deep, it comes out too near the valence band. The crossing (+1/−1) doesn't depend on that, and lies 0.27 eV above the valence-band top. At the level (0/−1) the hole is localised on a single O (one with 1 Al, 3 Ba, 1 K and 1 Nb neighbours). Its energy is taken from the orbital that it empties, in the distorted cell with that orbital filled, since r²SCAN would spread it out, and moves with the valence-band top from r²SCAN to HSE06.", "At a charge of −1, it has 12 O at 2.83 Å, 4 Nb at 3.40 Å and 4 Al at 3.44 Å, where Ba had 12 O at 2.82 Å, 4 Al at 3.45 Å and 4 Nb at 3.45 Å. At a charge of +1, it has 12 O at 2.60 to 3.02 Å, where Ba had 12 O at 2.82 Å, and two O have formed a bond of 1.57 Å. At a charge of 0 the defect has the localised hole. 61% of its orbital is on one O. The O's bond to Al, of 1.95 Å, hardly changes, its bond to Nb, of 2.00 Å, lengthens by 0.21 Å, its 3 bonds to Ba, of 2.81 Å, lengthen by between 0.01 and 0.06 Å, and its bond to K, of 2.83 Å, hardly changes.", "These energies put the crystal 10 meV per atom above its competing phases of other formulas, which is within the functional's error, so it is taken as level with them, which narrows the chemical potentials' range or fixes them.", "At a charge of 0 the defect can capture an electron from the conduction-band bottom, which frees 4.02 eV. The atoms then move, by 1.8 amu^½ Å in mass-weighted distance, and give 0.90 eV to phonons, so the emission peaks at 3.12 eV. Of that relaxation, 0.38 eV is the correction for the cell's size, mostly for the ions' polarisation beyond it. The motion and its forces are only those within the cell. By the forces that set off that motion, the phonons' mean energy is 57 meV, and so the Huang–Rhys factor is 16. That makes the band 0.54 eV wide at half its height in the cold, and 0.60 eV at 300 K. The two states' parabolas cross 2.7 eV up, which is the classical barrier to capture without light. Any error in HSE06's gap passes into these energies. Stiff modes rule the phonons' mean energy, so the Huang–Rhys factor is a lower bound. The electron is taken from its band's edge, though by this method it first traps itself in this crystal, by 0.45 eV, which would lower the zero-phonon line by as much. In our tests in GaN, this method's emission peaks were 0.15 to 0.9 eV too low.", "By this method a hole also traps itself in the perfect crystal, by 0.30 eV, so no more than the rest of its depth binds it to the defect.", "These numbers aren't settled, and are only for information. Counted from the valence-band top, the runs put the level (+1/0) at 0.06 eV.", "O₂ is taken as no richer than at 1000 K and 1 bar, and all else is at 0 K. With the Fermi level less than 1.98 eV below the conduction-band bottom its energy is below zero, so it would form until it had pushed the Fermi level back.", "The charge 0 is stable by only 0.20 eV, which is within this method's error, so it may not be stable at all. This K has no valence electron left to give once the defect's charge is −1, so at +1 the further holes are on the host's atoms. Only the nearest neighbours are listed, so longer bonds may be left out. In such a compound of Nb, HSE06's gap may be too wide as well as too narrow, and the levels' depths err with it. The edges' error also passes into the formation energies of charged states, and of those with a shallow or localised carrier."]}, "run_times": {"this_property": ["Our DFT code, r²SCAN single point (10 atoms, 4×4×4 k-mesh): 4 s on 4 vCPUs (AMD EPYC).", "Our DFT code, HSE06 single point (10 atoms, 4×4×4 k-mesh): 10 s on 16 vCPUs (AMD EPYC).", "Our DFT code, r²SCAN single point with band energies (10 atoms, 5×5×5 k-mesh, bands at 4 k-points): 6 s on 4 vCPUs (AMD EPYC).", "Our DFT code, r²SCAN DFPT Γ-point phonons, permittivity and Born charges with their ground state (10 atoms, 4×4×4 k-mesh, further k-points of its own for the field's response): 22 s on 4 vCPUs (AMD EPYC).", "pydefect, finite-size charge corrections, 12 runs: 2 s each on 4 vCPUs (AMD EPYC), summing to 24 s.", "Its runs, timed or not, include those on the perfect crystal, and any on an element, but not those behind its hull of competing phases."]}}